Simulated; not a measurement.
{"formula": "ScPdCuZn", "space_group": "F-43m", "property": "Bader charges", "method": {"name": "r²SCAN, with Bader's analysis of the density", "program": "our DFT code", "known_error": "In our tests on over 100 crystals, our DFT code's and VASP's mean charges of an element differed by 0.01 e in the median, and by about 0.3 e at most, in perchlorates, where our DFT code's match a calculation with all the electrons."}, "notes": ["A Bader charge is not an oxidation state: in a salt it's usually smaller, and in an alloy it also counts how the atoms share the space.", "Our own script averages the atoms' charges, and gives any maximum of the density on a bond between two like atoms of a non-metal or metalloid to those atoms.", "Electrons between the atoms, as in an electride, count as an atom's unless the density has a maximum there."], "values": {"mean_charges_e": {"Sc": 1.6, "Pd": -1.11, "Cu": -0.53, "Zn": 0.04}, "mean_basin_volumes_Å3": {"Sc": 10.2, "Pd": 20.6, "Cu": 15.9, "Zn": 14.2}}, "structure": {"cell": {"a": 6.243}, "sites": [["Sc", "4a", 0, 0, 0], ["Pd", "4c", 0.25, 0.25, 0.25], ["Cu", "4d", 0.75, 0.75, 0.75], ["Zn", "4b", 0.5, 0.5, 0.5]], "relaxed_in": "r²SCAN", "starting_structure": "a calculated one from the Open Quantum Materials Database"}, "ground_state": {"method": "r²SCAN", "program": "our DFT code", "energy_above_hull_meV_per_atom": 58, "magnetic_order": "none"}, "run_times": {"this_property": ["Our DFT code, r²SCAN single point with Bader charges (4 atoms, 15×15×15 k-mesh): 14 s on 4 vCPUs (AMD EPYC)."]}}